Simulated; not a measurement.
{"formula": "ZrNi2Pt", "space_group": "I-4m2", "property": "optical response and colour of a metal", "method": {"name": "r²SCAN", "program": "dft", "known_error": "In our tests on 21 metals, its reflectance near 633 nm missed the measured one by 4 percentage points in the median, but by 19 to 28 in copper, TiN and AuAl₂, and in an earlier test by 38 in VN."}, "notes": ["The spectrum is that of independent particles, without local fields or spin–orbit coupling. The free electrons' damping isn't calculated, but taken as 0.1 eV. The transitions between bands are smeared by 0.1 eV, and their lifetimes, which would smooth peaks and dips, are left out.", "A reflectance is a flat surface's at normal incidence, and the colour is that of its mirror reflection in daylight. They and ε are means over polarisations. The film is free-standing and has that mean ε, and the sunlight is AM1.5G. The sphere is far smaller than the wavelength, and a value for a range is a mean over photon energy. The dip is the lowest clear local minimum from 390 to 750 nm, and its place is only rough.", "The lowest plasmon is taken as the first energy at which ε₁ rises through zero with an ε₂ under 2, or under 5 if that zero is sharp. The strongest peak of energy loss can lie far higher. Over 8 eV ε₁ often grazes zero, so the plasmon can be many eV wide, and another zero could have counted. Its energy hasn't been tested against measurement."], "structure": {"cell": {"a": 3.786, "c": 7.912}, "sites": [["Zr", "2a", 0, 0, 0], ["Ni", "2b", 0, 0, 0.5], ["Ni", "2c", 0, 0.5, 0.25], ["Pt", "2d", 0, 0.5, 0.75]], "relaxed_in": "r²SCAN", "starting_structure": "a calculated one from the Alexandria database"}, "values": {"unscreened_plasma_energy_of_free_electrons_eV": 3.96, "least_unscreened_plasma_energy_over_polarisations_eV": 3.88, "polarisation_of_plasmon_and_onset": "none, as they are those of the mean ε", "lowest_plasmon_eV": 14.34, "interband_onset_eV": null, "reflectance_percent": {"450 nm": 58, "550 nm": 56, "633 nm": 51, "650 nm": 51}, "permittivity_at_633_nm": {"ε1": 12, "ε2": 23}, "dip_in_reflectance": {"wavelength_nm": 720, "reflectance_percent": 50}, "interband_ε2": {"0.5 eV": 38, "0.75 eV": 31, "1 eV": 27, "1.25 eV": 26, "1.5 eV": 24, "2 eV": 23, "3 eV": 16, "5 eV": 10}, "colour_CIELAB": {"L*": 79, "a*": -2, "b*": -3, "C*": 3}, "sunlight_absorbed_by_an_opaque_piece_percent": 45, "daylight_through_a_10_nm_film_percent": 16, "width_of_hyperbolic_range_eV": 0.0, "absorption_of_a_small_sphere_in_water_um2_per_um3": {"400 to 700 nm": 9.5, "700 to 1350 nm": 4.5}, "mean_interband_ε2_from_800_to_2500_nm": 29}, "ground_state": {"method": "r²SCAN", "program": "dft", "energy_above_hull_meV_per_atom": 77, "magnetic_order": "none"}, "notes_on_the_results": {"notes": ["The free electrons' plasma energy is 3.96 eV (4.0 across c and 3.9 along c). The mean ε₁ first rises through zero at 0.78 eV, but with an ε₂ of 33 that is too damped to count as a plasmon. The lowest zero that is sharp, or has little loss, is the plasmon at 14.34 eV.", "Up to 8 eV, the mean ε₂ of the transitions between bands has local peaks of 30 at 2.6 eV and 21 at 3.4 eV. It is already over 1 at 0.3 eV, the lowest energy that is looked at, so no onset is given. A clear window, in which it stays under 1 just above the plasmon, is looked for only where the plasmon lies under 5 eV.", "The absorption of a small sphere of it in water has no strong, clear peak between 0.5 and 5 eV, but rises to 54 μm² per μm³ by 5 eV. The sphere's plasmon needs ε₁ near −3.5 and a small ε₂.", "From 2.65 eV to 3.54 eV, ε₁ is negative for one polarisation and positive for another, and that is the widest of several such stretches. But to count as hyperbolic it has to be larger in size than ε₂ in both, and no such range is 0.05 eV wide. Within that stretch it comes nearest at 2.92 eV, where ε is −9.4 + 21i across c and 6.0 + 13i along c.", "The remaining notes are on the crystal's structure and ground state.", "The crystal lies 77 meV per atom above another structure of this formula, one built by analogy with a form of ZrPd₂Pt, in space group Cmcm."]}, "run_times": {"this_property": ["r²SCAN single point with independent-particle optics (4 atoms, 1,024 k-points, 73 bands, k·p interpolation between the k-points): 65 s on 4 vCPUs (Intel Xeon)."]}}